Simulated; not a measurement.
{"formula": "C18H26N4O10S2", "space_group": "P-1", "property": "electric field gradients and quadrupole couplings", "method": {"name": "r²SCAN+rVV10", "program": "dft", "known_error": "In our tests on 74 crystals, 83 quadrupole couplings of various elements lay typically 10% from the measured ones, and within 25% four times in five, though small ones can be far off."}, "notes": ["The gradients are for atoms at rest. Vzz is the tensor's principal value of largest size. A coupling is the size of eQVzz/h, for the isotope's tabulated quadrupole moment Q (Stone, IAEA, INDC(NDS)-0833, 2021). A site's number counts its element's sites in the structure's order.", "Our tests had no ²H, and no ¹⁴N in a molecule. Where water or a CH₃, NH₃ or NH₄ group turns, a measured coupling is an average, and can be far smaller.", "The remaining notes are on the crystal's structure and ground state.", "In a crystal of molecules, the gap in r²SCAN+rVV10 was typically 35 to 45% narrower than by G₀W₀ in our tests."], "caution": "Some of these results are doubtful; see the notes after them.", "structure": {"cell": {"a": 6.974, "b": 8.607, "c": 9.415, "alpha": 80.2, "beta": 88.1, "gamma": 71.31}, "sites": [["C", "2i", 0.0663, 0.3346, 0.4815], ["C", "2i", 0.1212, 0.6595, 1.0037], ["C", "2i", 0.1336, 0.5685, 0.5546], ["C", "2i", 0.1491, 0.5559, 0.1343], ["C", "2i", 0.1988, 0.4026, 0.5352], ["C", "2i", 0.2205, 0.5999, 0.8813], ["C", "2i", 0.2733, 0.6438, 0.6169], ["C", "2i", 0.2758, 0.3894, 0.1475], ["C", "2i", 0.3689, 0.3351, 0.0273], ["H", "2i", 0.0233, 0.7875, 0.9902], ["H", "2i", 0.0724, 0.6026, 0.2279], ["H", "2i", 0.1188, 0.2049, 0.4677], ["H", "2i", 0.0956, 0.8135, 0.7451], ["H", "2i", 0.1257, 0.0784, 0.7573], ["H", "2i", 0.2513, 0.044, 0.9009], ["H", "2i", 0.28, 0.7543, 0.5433], ["H", "2i", 0.2988, 0.3045, 0.2487], ["H", "2i", 0.3533, 0.3259, 0.5642], ["H", "2i", 0.4233, 0.389, 0.8149], ["H", "2i", 0.4274, 0.5568, 0.6308], ["H", "2i", 0.4682, 0.21, 0.0247], ["H", "2i", 0.4467, 0.0344, 0.7244], ["O", "2i", 0.0817, 0.972, 0.3063], ["O", "2i", 0.2446, 0.0923, 0.799], ["O", "2i", 0.2793, 0.9745, 0.0879], ["O", "2i", 0.3753, 0.7343, 0.2794], ["O", "2i", 0.4111, -0.0028, 0.3179], ["N", "2i", 0.2018, 0.6986, 0.7532], ["N", "2i", 0.3406, 0.4389, 0.8985], ["S", "2i", 0.2813, 0.9143, 0.2426]], "relaxed_in": "r²SCAN+rVV10", "starting_structure": "a measured one from the Crystallography Open Database"}, "values": {"sites": {"C1": {"Vzz_1e21_V_per_m2": 2.89, "asymmetry": 0.1}, "C2": {"Vzz_1e21_V_per_m2": 1.88, "asymmetry": 0.78}, "C3": {"Vzz_1e21_V_per_m2": 2.61, "asymmetry": 0.52}, "C4": {"Vzz_1e21_V_per_m2": 4.24, "asymmetry": 0.08}, "C5": {"Vzz_1e21_V_per_m2": 3.04, "asymmetry": 0.07}, "C6": {"Vzz_1e21_V_per_m2": -2.63, "asymmetry": 0.68}, "C7": {"Vzz_1e21_V_per_m2": 3.25, "asymmetry": 0.4}, "C8": {"Vzz_1e21_V_per_m2": 2.27, "asymmetry": 0.2}, "C9": {"Vzz_1e21_V_per_m2": -3.59, "asymmetry": 0.54}, "H1": {"Vzz_1e21_V_per_m2": 2.82, "asymmetry": 0.1, "isotope": "2H", "quadrupole_coupling_size_MHz": 0.195, "highest_NQR_line_MHz": 0.151}, "H2": {"Vzz_1e21_V_per_m2": 2.8, "asymmetry": 0.04, "isotope": "2H", "quadrupole_coupling_size_MHz": 0.193, "highest_NQR_line_MHz": 0.147}, "H3": {"Vzz_1e21_V_per_m2": 2.79, "asymmetry": 0.07, "isotope": "2H", "quadrupole_coupling_size_MHz": 0.193, "highest_NQR_line_MHz": 0.148}, "H4": {"Vzz_1e21_V_per_m2": 3.04, "asymmetry": 0.22, "isotope": "2H", "quadrupole_coupling_size_MHz": 0.21, "highest_NQR_line_MHz": 0.169}, "H5": {"Vzz_1e21_V_per_m2": 3.49, "asymmetry": 0.12, "isotope": "2H", "quadrupole_coupling_size_MHz": 0.241, "highest_NQR_line_MHz": 0.188}, "H6": {"Vzz_1e21_V_per_m2": 3.67, "asymmetry": 0.12, "isotope": "2H", "quadrupole_coupling_size_MHz": 0.254, "highest_NQR_line_MHz": 0.197}, "H7": {"Vzz_1e21_V_per_m2": 2.7, "asymmetry": 0.05, "isotope": "2H", "quadrupole_coupling_size_MHz": 0.187, "highest_NQR_line_MHz": 0.142}, "H8": {"Vzz_1e21_V_per_m2": 2.88, "asymmetry": 0.06, "isotope": "2H", "quadrupole_coupling_size_MHz": 0.199, "highest_NQR_line_MHz": 0.152}, "H9": {"Vzz_1e21_V_per_m2": 2.8, "asymmetry": 0.06, "isotope": "2H", "quadrupole_coupling_size_MHz": 0.194, "highest_NQR_line_MHz": 0.148}, "H10": {"Vzz_1e21_V_per_m2": 2.71, "asymmetry": 0.19, "isotope": "2H", "quadrupole_coupling_size_MHz": 0.188, "highest_NQR_line_MHz": 0.15}, "H11": {"Vzz_1e21_V_per_m2": 2.64, "asymmetry": 0.06, "isotope": "2H", "quadrupole_coupling_size_MHz": 0.182, "highest_NQR_line_MHz": 0.14}, "H12": {"Vzz_1e21_V_per_m2": 2.76, "asymmetry": 0.09, "isotope": "2H", "quadrupole_coupling_size_MHz": 0.191, "highest_NQR_line_MHz": 0.147}, "H13": {"Vzz_1e21_V_per_m2": 1.97, "asymmetry": 0.22, "isotope": "2H", "quadrupole_coupling_size_MHz": 0.136, "highest_NQR_line_MHz": 0.109}, "O1": {"Vzz_1e21_V_per_m2": 13.2, "asymmetry": 0.13, "isotope": "17O", "quadrupole_coupling_size_MHz": 8.17, "highest_NQR_line_MHz": 2.44}, "O2": {"Vzz_1e21_V_per_m2": -13.3, "asymmetry": 0.79, "isotope": "17O", "quadrupole_coupling_size_MHz": 8.23, "highest_NQR_line_MHz": 2.25}, "O3": {"Vzz_1e21_V_per_m2": 13.3, "asymmetry": 0.12, "isotope": "17O", "quadrupole_coupling_size_MHz": 8.26, "highest_NQR_line_MHz": 2.47}, "O4": {"Vzz_1e21_V_per_m2": 13.1, "asymmetry": 0.1, "isotope": "17O", "quadrupole_coupling_size_MHz": 8.1, "highest_NQR_line_MHz": 2.43}, "O5": {"Vzz_1e21_V_per_m2": 14.3, "asymmetry": 0.87, "isotope": "17O", "quadrupole_coupling_size_MHz": 8.88, "highest_NQR_line_MHz": 2.4}, "N1": {"Vzz_1e21_V_per_m2": -8.24, "asymmetry": 0.39, "Vzz_axis": "at 84° to the line to its nearest atom, an H", "isotope": "14N", "quadrupole_coupling_size_MHz": 4.07, "highest_NQR_line_MHz": 3.45}, "N2": {"Vzz_1e21_V_per_m2": -3.89, "asymmetry": 0.83, "Vzz_axis": "at 90° to the line to its nearest atom, an H", "isotope": "14N", "quadrupole_coupling_size_MHz": 1.92, "highest_NQR_line_MHz": 1.84}, "S": {"Vzz_1e21_V_per_m2": 4.3, "asymmetry": 0.18, "isotope": "33S", "quadrupole_coupling_size_MHz": 7.21, "highest_NQR_line_MHz": 3.63}}}, "ground_state": {"method": "r²SCAN+rVV10", "program": "dft", "energy_above_hull_meV_per_atom": 157, "magnetic_order": "none"}, "notes_on_the_results": {"notes": ["By Löwdin's projections, N1's p orbital along the axis of Vzz holds 1.62 electrons, and the two across it 1.23 each on average; N2's p orbital along the axis of Vzz holds 1.47 electrons, and the two across it 1.26 each on average. These counts move charge from anions to cations, so they compare only between sites with like neighbours, and to about 0.03 electron. In our tests such counts followed large changes of a gradient, but not always those of about 10%.", "Where the asymmetry is near 1, Vzz's sign and axis say little.", "The remaining notes are on the crystal's structure and ground state.", "Its volume ends 8% smaller than in the measured structure from which it began. The calculation leaves out thermal and zero-point expansion."]}, "run_times": {"this_property": ["r²SCAN+rVV10 single point with electric field gradients (60 atoms, 80 k-points): 27 s on 16 vCPUs (Intel Xeon).", "r²SCAN+rVV10 single point (60 atoms, 80 k-points): 60 s on 16 vCPUs (Intel Xeon).", "Together these used 23 vCPU-minutes."]}}